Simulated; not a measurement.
{"formula": "Y2GaAlGe", "space_group": "Pmmn", "property": "orbital make-up of the electronic states", "method": {"name": "r²SCAN, with Löwdin's projections of the states", "program": "our DFT code", "known_error": "In our tests on 61 crystals, our DFT code and VASP agreed within 0.05 eV on a centre and 1 point on a share nine times in ten, but another choice of orbitals often changes a share by 10 to 60% of itself, and typically moves a centre by 0.1 eV, or by 0.3 for an early metal's d and 0.7 for a metal's p."}, "notes": ["Our DFT code projects the states on free atoms' orbitals, made orthogonal by Löwdin's method, and our own script averages over energy, so counts and shares are approximate.", "A shell's centre is the mean energy of the middle 80% of its filled states, over all its element's atoms, and its marks are the means around their 10% and 90% points. Its count includes its share of the bonds, so a formally empty shell has one too.", "Energies are from the Fermi level, and states are counted down to −17 eV. A shell may have gaps between its marks, so its centre is a mean and needn't be a level. Weight in a distant band can pull a mark far out, and the centre too.", "Densities of states are of both spins, and are converged to about 5%, except beside narrow peaks and in dips. Those at the Fermi level are averaged over about 0.1 eV, so beside a steep edge they take in its tail.", "The rest of the states lies in shells that aren't named, such as most elements' outer s, or in no orbital, as between the atoms. Most metals' empty p shells aren't projected on, so their neighbours' counts and shares take in part of that weight.", "The d shell of Y is wide enough to take in part of the neighbours' states, so its weight in the filled states and at the Fermi level can be too high."], "structure": {"origin_choice": 2, "cell": {"a": 4.274, "b": 7.231, "c": 7.514}, "sites": [["Y", "4e", 0.25, 0.5027, 0.2251], ["Ga", "2a", 0.25, 0.25, 0.5938], ["Al", "2b", 0.25, 0.75, 0.5834], ["Ge", "2b", 0.25, 0.75, 0.9128]], "relaxed_in": "r²SCAN", "starting_structure": "a calculated one from the Alexandria database"}, "values": {"filled_shells": {"Y 4d": {"electrons_per_atom": 2.0, "centre_eV": -2.03, "lower_mark_eV": -6.6, "upper_mark_eV": -0.4}, "Ga 4s": {"electrons_per_atom": 1.1, "centre_eV": -6.32, "lower_mark_eV": -8.1, "upper_mark_eV": -2.4}, "Ga 4p": {"electrons_per_atom": 2.4, "centre_eV": -2.11, "lower_mark_eV": -5.4, "upper_mark_eV": -0.5}, "Al 3p": {"electrons_per_atom": 2.1, "centre_eV": -3.42, "lower_mark_eV": -7.8, "upper_mark_eV": -1.1}, "Ge 4s": {"electrons_per_atom": 1.3, "centre_eV": -8.34, "lower_mark_eV": -9.2, "upper_mark_eV": -4.8}, "Ge 4p": {"electrons_per_atom": 3.2, "centre_eV": -1.97, "lower_mark_eV": -3.9, "upper_mark_eV": -0.7}}, "states_at_the_fermi_level_per_eV_per_atom": 0.34, "mean_states_per_eV_per_atom_in_ranges_from_the_fermi_level": {"−1.5 to 0 eV": 0.62, "−0.3 to 0 eV": 0.38, "0 to 0.3 eV": 0.33, "0 to 1.5 eV": 0.43}, "shares_at_the_fermi_level_percent": {"Y 4d": 58, "Ga 4p": 14, "Ge 4p": 12, "Al 3p": 9, "Ga 4s": 1, "the rest": 4}, "states_at_the_fermi_level_per_eV_per_atom_of_its_element": {"Y 4d": 0.5, "Ga 4s": 0.025, "Ga 4p": 0.23, "Al 3p": 0.16, "Ge 4s": 0.008, "Ge 4p": 0.21}}, "ground_state": {"method": "r²SCAN", "program": "our DFT code", "energy_above_hull_meV_per_atom": 95, "magnetic_order": "none"}, "notes_on_the_results": {"notes": ["Within 1.5 eV of the Fermi level the density of states, per eV and atom and averaged over about 0.1 eV, is highest (0.91) at the lower end of that range. Within 1.5 eV of the Fermi level it is lowest (0.25) at +1.00 eV."]}, "run_times": {"this_property": ["Our DFT code, r²SCAN single point with density of states (10 atoms, 200 k-points, 1,215-point k-mesh for the density of states): 27 s on 16 vCPUs (Intel Xeon)."]}}